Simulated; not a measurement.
{"formula": "Cs2AgU3S8", "space_group": "Cm", "property": "band gap", "method": {"name": "HSE06, without phonons or spin–orbit coupling", "program": "dft", "known_error": "We have no test on such magnets, and in our tests on four magnetic dioxides of actinides HSE06 missed the measured gap by 0.3 eV on average."}, "notes": ["HSE06 with spin–orbit coupling isn't set up here for magnets.", "Spin–orbit coupling, which is left out, splits a partly filled f shell, and may change this gap markedly.", "Coordinates of k are in the reciprocal axes of the conventional cell.", "The remaining notes are on the crystal's structure and ground state.", "A partly filled 5f shell has several states in r²SCAN, and a calculation can end in one that is up to 0.1 eV per atom above the lowest, with another gap and another ranking of the magnetic orders. An order of the 5f electrons can distort a crystal far more here than it really does: in our tests it strained a cubic one by 3.5%.", "The ground state's moments on uranium are the spins alone, without the orbital moments that spin–orbit coupling brings. The real moments on uranium, and their order, may be quite different, or they may vanish.", "r²SCAN puts the filled 5f levels of uranium too high and the empty ones too low, which can close a gap, and then makes its magnetic order unreliable.", "r²SCAN+rVV10 can give a metal moments that are too large, or that the real one lacks, and can choose the wrong order."], "caution": "The crystal's structure or ground state is in some doubt; see the notes after the results.", "structure": {"cell": {"a": 13.992, "b": 7.87, "c": 8.469, "beta": 105.36}, "sites": [["Cs", "2a", 0, 0, 0], ["Cs", "2a", 0.3381, 0, 0.0135], ["Ag", "2a", 0.4559, 0, 0.5347], ["U", "2a", 0.9188, 0, 0.4933], ["U", "4b", 0.1712, 0.252, 0.5014], ["S", "2a", 0.1165, 0, 0.6782], ["S", "2a", 0.2105, 0, 0.3235], ["S", "2a", 0.6408, 0, 0.6937], ["S", "2a", 0.723, 0, 0.3199], ["S", "4b", 0.3621, 0.2534, 0.6675], ["S", "4b", 0.482, 0.2554, 0.3264]], "relaxed_in": "r²SCAN+rVV10", "starting_structure": "a calculated one from the Alexandria database"}, "values": {"band_gap_eV": 0.24, "gap_type": "direct", "valence_top_at": "zone-boundary point k = (0.5, 0.5, −0.5)", "conduction_bottom_at": "zone-boundary point k = (0.5, 0.5, −0.5)", "least_direct_gap_eV": 0.24, "band_gap_with_spin_orbit_eV": null}, "ground_state": {"method": "r²SCAN+rVV10", "program": "dft", "energy_above_hull_meV_per_atom": 61, "band_gap_eV": 0.0, "band_gap_with_spin_orbit_eV": 0.0, "magnetic_order": "ferromagnetic", "kind_of_order_is_decided_in_this_method": false}, "notes_on_the_results": {"notes": ["Both edges belong to the majority spin.", "The remaining notes are on the crystal's structure and ground state.", "The crystal's relaxation moved far from the starting structure.", "The crystal's relaxation began in space group R3m with 14 atoms in the primitive cell, and didn't keep that symmetry.", "The magnetic order is undecided, since an order that lay near or below parallel spins in rougher runs has no final run on this structure.", "The ground state's bands, in r²SCAN+rVV10, touch or overlap only slightly, and that functional can close a real gap.", "Spin–orbit coupling takes the ground state's density of states at the Fermi level from 0.11 to 0.15 per eV per atom."]}, "run_times": {"this_property": ["HSE06 single point with band energies, 3 runs (14 atoms, 48 k-points, spin-polarised): from 15 min (bands at 6 k-points) to 24 min (bands at 14 k-points) on 32 vCPUs (Intel Xeon), summing to 56 min.", "PBEsol+U single point, 2 runs (14 atoms, 9 k-points, spin-polarised): 30 to 87 s each on 4 vCPUs (Intel Xeon).", "PBEsol+U search for the lowest filling of the orbitals (14 atoms, 9 k-points, spin-polarised, light settings): 5.2 min on 4 vCPUs (Intel Xeon).", "Together these used 30 vCPU-hours."]}}